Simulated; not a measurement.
{"formula": "Fe2IrCu", "space_group": "P4/mmm", "property": "magnetic ground state among collinear orders", "method": {"name": "r²SCAN", "program": "dft", "known_error": "On metals of V to Ni other than oxides and halides in our tests, it told rightly whether a magnet has a net moment or is an antiferromagnet in 82 of 96, made strong magnets' net moments 14% too large on average, and gave moments to 13 of 22 that have no magnetic order. Its competing phases and elements may have used any of our builds. Put on one zero, their energies agreed within 0.13 meV per atom in nine of ten, but about one magnetic run in fifty ended in another state."}, "notes": ["The moments are spins alone, and a site's is that within a sphere whose radius is about 0.4 of its atom's shortest bond.", "The values with spin–orbit coupling rest on a further run, with no atom moved and the spins started along c. All the others leave it out.", "r²SCAN puts the magnetic metals Cr, Fe and Co too low in energy beside many of their compounds, so one that has been made can seem unstable, most of all where that element is among its competing phases.", "Plain r²SCAN's moments in the antiferromagnetic metals that we tested were about right where the measured ones are large, but 1 to 2 μB too high where those are about 2 μB or less. Plain r²SCAN also gives moments, small or large, to many metals that have no magnetic order."], "caution": "Some of these results are doubtful; see the notes after them.", "structure": {"cell": {"a": 4.261, "c": 2.835}, "sites": [["Fe", "2e", 0, 0.5, 0.5], ["Ir", "1a", 0, 0, 0], ["Cu", "1c", 0.5, 0.5, 0]], "relaxed_in": "r²SCAN", "starting_structure": "a calculated one from the Alexandria database"}, "values": {"magnetic_order": "antiferromagnetic", "kind_of_order_is_decided_in_this_method": true, "net_moment_μB_per_formula_unit": 0.0, "site_moments_μB": {"Fe": [3.2, -3.2]}, "with_spin_orbit": {"sizes_of_spin_moments_μB": {"Fe": 3.19}}, "without_it_on_the_same_k_points": {"sizes_of_spin_moments_μB": {"Fe": 3.2}}, "list_of_orders": [{"order": "the ground state's order (spins opposed in half of the Fe–Fe pairs at 2.88 Å, none at 4.23 Å and 2/3 at 4.25 Å)", "energy_meV_per_magnetic_atom": -11.6}, {"order": "parallel spins", "energy_meV_per_magnetic_atom": 0}, {"order": "spins opposed in 1/4 of the Fe–Fe pairs at 2.88 Å, none at 4.23 Å and 1/3 at 4.25 Å", "energy_meV_per_magnetic_atom": 4.1}, {"order": "spins opposed in 1/4 of the Fe–Fe pairs at 2.88 Å, all at 4.23 Å and 2/3 at 4.25 Å", "energy_meV_per_magnetic_atom": 42}, {"order": "spins opposed in all of the Fe–Fe pairs at 2.88 Å, none at 4.23 Å and none at 4.25 Å", "energy_meV_per_magnetic_atom": 70}]}, "ground_state": {"method": "r²SCAN", "program": "dft", "energy_above_hull_meV_per_atom": 128}, "notes_on_the_results": {"notes": ["By their coarse meshes of k-points, the list's energies can be several meV off.", "The crystal's relaxation began in space group Pmm2 with 4 atoms in the primitive cell, and ended within 0.03 Å of the higher symmetry of space group P4/mmm.", "Spins are opposed in all of the Fe–Fe pairs at 2.83 Å and in none at 3.01 Å. The spins form alternating (001) layers, 2.8 Å apart.", "This is the lowest state found from 15 collinear starts. The list's distances and energies, per Fe, are from rougher runs with fewer k-points, on the structure relaxed from parallel spins. With the two compared states relaxed and with the full k-points, this state lies 18.5 meV per Fe below parallel spins. The list leaves out further states, from +56 up."]}}